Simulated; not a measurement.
{"formula": "Nb6MoMn", "space_group": "I4/mmm", "property": "magnetic ground state among collinear orders", "method": {"name": "r²SCAN", "program": "dft", "known_error": "On metals of V to Ni other than oxides and halides in our tests, it told rightly whether a magnet has a net moment or is an antiferromagnet in 82 of 96, made strong magnets' net moments 14% too large on average, and gave moments to 13 of 22 that have no magnetic order. Its competing phases and elements may have used any of our builds. Put on one zero, their energies agreed within 0.13 meV per atom in nine of ten, but about one magnetic run in fifty ended in another state."}, "notes": ["The moments are spins alone, and a site's is that within a sphere whose radius is about 0.4 of its atom's shortest bond.", "A label such as Nb1 counts that element's sites, in the structure's order.", "Plain r²SCAN's moments in the antiferromagnetic metals that we tested were about right where the measured ones are large, but 1 to 2 μB too high where those are about 2 μB or less. Plain r²SCAN also gives moments, small or large, to many metals that have no magnetic order."], "caution": "Some of these results are doubtful; see the notes after them.", "values": {"magnetic_order": "antiferromagnetic", "kind_of_order_is_decided_in_this_method": true, "net_moment_μB_per_formula_unit": 0.0, "site_moments_μB": {"Nb1": [0.08, -0.08], "Mn": [2.93, -2.93]}, "list_of_orders": [{"order": "the ground state's order (spins opposed in all of the Mn–Mn pairs at 4.53 Å, none at 6.41 Å and half at 7.27 Å)", "energy_meV_per_magnetic_atom": -27}, {"order": "spins opposed in half of the Mn–Mn pairs at 4.53 Å, all at 6.41 Å and half at 7.27 Å (1.4 μB on Mn)", "energy_meV_per_magnetic_atom": -18.4}, {"order": "spins opposed in half of the Mn–Mn pairs at 4.53 Å, half at 6.41 Å and 3/4 at 7.27 Å (1.9 μB on Mn)", "energy_meV_per_magnetic_atom": -16.6}, {"order": "spins opposed in none of the Mn–Mn pairs at 4.53 Å, none at 6.41 Å and all at 7.27 Å (1.3 μB on Mn)", "energy_meV_per_magnetic_atom": -14.2}, {"order": "parallel spins on Mn (0.6 μB on Mn)", "energy_meV_per_magnetic_atom": 0}]}, "structure": {"cell": {"a": 4.591, "c": 12.932}, "sites": [["Nb", "4e", 0, 0, 0.2524], ["Nb", "8g", 0, 0.5, 0.1216], ["Mo", "2a", 0, 0, 0], ["Mn", "2b", 0, 0, 0.5]], "relaxed_in": "r²SCAN", "starting_structure": "a calculated one from the Alexandria database"}, "ground_state": {"method": "r²SCAN", "program": "dft", "energy_above_hull_meV_per_atom": 45}, "notes_on_the_results": {"notes": ["By their coarse meshes of k-points, the list's energies can be several meV off.", "Spins are opposed in all of the Mn–Mn pairs at 4.59 Å and in none at 6.49 Å. The spins form alternating (110) layers, 3.2 Å apart.", "This is the lowest state found from 12 collinear starts. The list's distances and energies, per Mn, are from rougher runs with fewer k-points, on the structure relaxed from parallel spins. With the two compared states relaxed and with the full k-points, this state lies 54 meV per Mn below parallel spins. The list leaves out further states, from −14.0 up.", "This order ends lower than in the list, after a relaxation that strains the crystal by up to 1.3%."]}}